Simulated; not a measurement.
{"formula": "Cd2SnSiP4", "space_group": "I-4", "property": "point defect", "of": {"defect": "C on P's site"}, "method": {"name": "HSE06 supercell at one k-point, with the atoms held where r²SCAN left them after a search in PBEsol, and corrected for its size", "program": "VASP 6.6.1, with our DFT code for the band gap and the permittivities, and pydefect 0.10.1 for the correction", "known_error": "Only two deep acceptors' levels were checked, which were 0.06 and 0.13 eV deeper than measured; it binds localised holes less deeply than our study in r²SCAN, by up to 2 eV in the widest gaps."}, "notes": ["Charges from +3 to −1 were calculated, in a supercell of 48 atoms whose images lie 10.7 Å apart. There, at one mean-value k-point, away from Γ, VASP relaxed 16 defect structures with PBEsol, and then, with r²SCAN, the best at each charge that the defect held. A relaxation stops, often at its first step in the second functional, once it is predicted to gain under 4 meV more in the first or 8 meV in the second, and that gain is counted. One that runs out of steps may have up to 50 meV left. The size correction (after Kumagai and Oba) uses a static permittivity of 12.7 to 13.0 by axis.", "VASP then ran HSE06 on six of the defect's structures and on the perfect cell, with the atoms held. Those are the states that were stable in r²SCAN or might become so, and the hybrid hasn't tested any other charge. The valence-band top is the perfect cell's highest level, moved by r²SCAN's step from its k-point to the true top, and the gap of 2.0 eV is HSE06's by our DFT code. These values leave out spin–orbit coupling, which hardly changes the ground state's gap.", "Only the nearest neighbours are listed, so longer bonds may be left out.", "The remaining notes are on the crystal's structure and ground state.", "The gap in r²SCAN is typically 20 to 30% too narrow, by our tests."], "caution": "Some of these results are doubtful; see the notes after them.", "structure": {"cell": {"a": 5.81, "c": 11.054}, "sites": [["Cd", "2a", 0, 0, 0], ["Cd", "2c", 0, 0.5, 0.25], ["Sn", "2b", 0, 0, 0.5], ["Si", "2d", 0, 0.5, 0.75], ["P", "8g", 0.2231, 0.2709, 0.6338]], "relaxed_in": "r²SCAN", "starting_structure": "a calculated one, made by putting other elements into a structure from the Materials Project or the Crystallography Open Database and relaxing it with the learned potential PET-OMat"}, "values": {"host_band_gap_eV": 1.95, "stable_charges": [3, 0, -1], "further_charges_may_be_stable": true, "transition_levels": [{"charges": "+3/0", "above_valence_band_eV": 0.02, "below_conduction_band_eV": 1.94}, {"charges": "0/-1", "above_valence_band_eV": 0.2, "below_conduction_band_eV": 1.75}]}, "ground_state": {"method": "r²SCAN", "program": "our DFT code", "energy_above_hull_meV_per_atom": 4, "magnetic_order": "none"}, "notes_on_the_results": {"notes": ["As the Fermi level rises through the gap, the defect's charge goes from +3 to 0, then −1. (+3/0) lies 0.02 eV above the valence-band top and 1.94 eV below the conduction-band bottom. It takes more than one electron at once (negative U), and there the charge +2 lies 0.17 eV higher and +1 lies 0.44 eV higher. (0/−1) lies 0.20 eV above the valence-band top and 1.75 eV below the conduction-band bottom.", "Counting from the valence-band top, the study from r²SCAN's energies, in the same gap, has (0/−1) at 0.15 eV. That study's energy at a charge of 0 isn't plain r²SCAN's, whose self-interaction tends to spread a carrier. The trapped hole's energy is taken from its orbital, as calculated in the same structure without that carrier.", "At a charge of −1, it has 1 Si at 1.84 Å, 1 Sn at 2.17 Å and 2 Cd at 2.28 to 2.31 Å, where P had 1 Si at 2.26 Å, 1 Sn at 2.52 Å and 2 Cd at 2.56 to 2.59 Å. At a charge of 0, with one unpaired electron and 45% of the atoms' spin on one C, it has 1 Si at 1.89 Å, 1 Sn at 2.18 Å and 2 Cd at 2.29 to 2.54 Å, where P had 1 Si at 2.26 Å, 1 Sn at 2.52 Å and 2 Cd at 2.56 to 2.59 Å. At a charge of +3, it has 1 P at 1.72 Å, 1 Si at 1.86 Å and 1 Sn at 2.22 Å, where P had 1 Si at 2.26 Å, 1 Sn at 2.52 Å and 2 Cd at 2.56 to 2.59 Å (of which 2 Cd are now 3.59 to 4.02 Å away), and lies 1.2 Å off the site, and one P atom has moved 1.0 Å towards the defect's site.", "That near the valence-band top, and at so high a charge, (+3/0) may not lie in the gap at all, given the error of the correction for the cell's size.", "No starting structure put a second hole into the first one's distortion, so a state with two may lie lower than any here, which would deepen its level or add one."]}, "run_times": {"this_property": ["Our DFT code, r²SCAN single point (8 atoms, 4×4×4 k-mesh): 9 s on 4 vCPUs (AMD EPYC).", "Our DFT code, HSE06 single point with band energies (8 atoms, 4×4×4 k-mesh, bands at 2 k-points): 47 s on 16 vCPUs (AMD EPYC).", "Our DFT code, r²SCAN single point with band energies (8 atoms, 5×5×5 k-mesh, bands at 4 k-points): 9 s on 4 vCPUs (AMD EPYC).", "Our DFT code, r²SCAN DFPT Γ-point phonons, permittivity and Born charges with their ground state (8 atoms, 75 k-points, 7×7×7 k-mesh for the density and further k-points of its own for the field's response): 45 s on 16 vCPUs (AMD EPYC).", "pydefect, finite-size charge corrections, 24 runs: 2 to 3 s each on 4 vCPUs (AMD EPYC), summing to 67 s.", "Its runs, timed or not, include those on the perfect crystal, and the semilocal search for the defect's structures."]}}